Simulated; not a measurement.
{"formula": "Ti6CuGa5", "space_group": "Cmmm", "property": "plasma frequency and Fermi velocity", "method": {"name": "r²SCAN", "program": "The DFT code and BoltzTraP2 26.3.1", "known_error": "In our tests on 28 metals, its plasma frequencies missed the measured ones by 13% in the median and were mostly too high, most of all in the magnets Fe and FeSn, at 1.7 and 2.6 times the measured."}, "notes": ["BoltzTraP2 interpolated the bands from 509 irreducible k-points. The sums over the Fermi surface are at 300 K, without spin–orbit coupling. The plasma frequency is Drude's, unscreened. All electrons are taken to have one mean free path λ, which isn't calculated. Correlations that make electrons heavier are left out.", "These are the figures of the magnetic order that is given, and can change much with that order."], "caution": "The crystal's structure or ground state is in some doubt; see the notes after the results.", "structure": {"cell": {"a": 3.952, "b": 11.834, "c": 7.828}, "sites": [["Ti", "4k", 0, 0, 0.2509], ["Ti", "8n", 0, 0.3325, 0.2449], ["Cu", "2b", 0.5, 0, 0], ["Ga", "2c", 0.5, 0, 0.5], ["Ga", "4i", 0, 0.1582, 0], ["Ga", "4j", 0, 0.1673, 0.5]], "relaxed_in": "r²SCAN", "starting_structure": "a calculated one from the Alexandria database"}, "values": {"plasma_frequency_eV": 3.55, "rms_fermi_velocity_1e5_m_per_s": 3.47, "resistivity_times_mean_free_path_1e-16_ohm_m2": 14.5, "lowest_plasma_frequency_eV": 2.92, "highest_plasma_frequency_eV": 4.0, "resistivity_times_mean_free_path_along_best_axis_1e-16_ohm_m2": 11.8, "resistivity_times_mean_free_path_along_worst_axis_1e-16_ohm_m2": 19.1, "spin_polarisation_of_current_percent": 6}, "ground_state": {"method": "r²SCAN", "program": "dft", "energy_above_hull_meV_per_atom": 19, "magnetic_order": "ferrimagnetic"}, "notes_on_the_results": {"notes": ["The plasma frequency is 4.00 eV along a, 3.63 along b and 2.92 along c, with a root mean square of 3.55.", "The resistivity times λ is 11.8 × 10⁻¹⁶ Ω m² along a, 14.3 along b and 19.1 along c, with a harmonic mean of 14.5.", "The mean plasma frequency is 2.59 eV for the majority spin and 2.43 eV for the minority spin, which add in squares. In these sums the two spins have 0.31 and 0.30 states per eV and atom, with root-mean-square velocities of 3.56 and 3.37 × 10⁵ m/s. With one relaxation time, the current's spin polarisation is 6%, in favour of the majority spin.", "The remaining notes are on the crystal's structure and ground state.", "DFT often gives a metal weak moments that the real one lacks, so this one's may not be real."]}, "run_times": {"this_property": ["r²SCAN single point with band energies, 5 runs (12 atoms, 540 k-points, spin-polarised): from 28 s (bands at 81 k-points) to 58 s (bands at 320 k-points) on 16 vCPUs (AMD EPYC), summing to 3.7 min.", "BoltzTraP2, band interpolation and Boltzmann transport, 3 runs (12 atoms, 17 bands): from 5 s (81 irreducible k-points) to 6 s (509 irreducible k-points) on 4 vCPUs (AMD EPYC), summing to 16 s.", "Together these used 60 vCPU-minutes."]}}